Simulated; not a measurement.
{"property": "adsorption energy", "adsorbate": "BF3", "adsorbate_name": "boron trifluoride", "adsorbate_formula": "BF3", "surface": "bare rutile TiO₂(110)", "series": ["Adsorption of the compounds MF3 on bare rutile TiO₂(110), changing the central atom M", "Adsorption of BF3 on rutile TiO₂(110), changing how the surface is ended"], "definition": "The energy of the slab with one adsorbate, less those of the relaxed clean slab and the free adsorbate, so that a negative one means binding. It has no zero-point, thermal or spin–orbit term.", "method": "Plane-wave PAW DFT, with a dipole correction and Gaussian smearing of 0.01 eV, extrapolated to none. r²SCAN+rVV10 relaxed the slabs at a cutoff of 570 eV with a shifted 2×2 mesh. rev-vdW-DF2, RPBE-D3, HSE06-D3 and ωB97M-V are self-consistent single points on those structures, at 510 eV (570 for ωB97M-V). D3 is the dftd3 library's, with zero damping for RPBE and Becke–Johnson damping for HSE06. The free adsorbate is in a box, at Γ. The DFT code's cutoffs are the middle of a smooth edge, and its single points have its search for lower electronic states. The slab's runs have no spin, and that with the adsorbate was tested for a magnetic state.", "slab": "The slab was cut from the bulk crystal, with 3 trilayers, of which the lowest is held. Its back has split water, which stands in for the crystal below. Its cell has 78 O, 12 H and 36 Ti, and one adsorbate on one side, which is 0.87 per nm².", "search": "The learned potential PET-MAD with D3 and another learned potential proposed poses from 208 starts and 48 further moves. DFT took a few steps in 6 trials, and went on to relax 3. The search was for the whole molecule, and didn't look for its reactions, whose products may lie much lower. Starts were put in contact, so a barrier may lie between the gas and a structure here.", "known_errors": "Against 25 measured energies of small molecules on bare MgO, TiO₂ and ZnO, r²SCAN+rVV10 passed our check. It missed them by 0.12 eV on average (20% of their mean), always binding too strongly, and changes between like cases by 0.08 eV (23%). The other methods' errors in the energies were 9% in rev-vdW-DF2, 17% in RPBE-D3, 24% in HSE06-D3 and 19% in ωB97M-V. None of those adsorbates had B or F, so this case counts as unchecked. In 76 adsorptions of molecules on silicon and, less often, its oxide and nitride, mostly weak ones, the mean differences from our values corrected to CCSD(T) were 8% (0.05 eV) for r²SCAN+rVV10, 10% for rev-vdW-DF2, 12% for ωB97M-V, 15% for RPBE-D3 and 17% for HSE06-D3. In 70 random cases, two searches that were at least as thorough as this one differed by over 0.05 eV in five (by up to 1.2 eV, or about 50%), and in a sixth only one of them found a minimum with the molecule whole. So a lower structure is missed in a few per cent or more. In 25 cases, 1.3 to 2 times the area moved the energy by 0.02 eV on average (1%), and 0.19 at most. In 27 cases on nine crystalline faces, a slab half as thick again moved it by 0.01 eV on average (1%) and 0.08 at most, but on rutile TiO₂(110) the thickness moved it by up to 0.3 eV (12%).", "notes": ["Binding on this face swings with the number of layers. On the bare slab, split water is bound about 0.1 eV (8%) more strongly than the mean for six and seven layers, and NH₃ within 2% of it. The slab's highest filled level lies in its lower half, about 0.3 eV inside the upper half's gap."], "adsorption_energy_eV": {"r²SCAN+rVV10": -1.15, "rev-vdW-DF2": -0.8, "RPBE-D3": -0.42, "HSE06-D3": -0.99, "ωB97M-V": -1.11}, "agreement": "The 5 functionals agree on the sign. They span 0.73 eV, or 63% of r²SCAN+rVV10's value.", "lower_product_from_another_start": {"about": "So in r²SCAN+rVV10 the whole adsorbate is at best metastable. The barrier to this wasn't calculated and may be high, and other products may lie lower.", "binding": "It is split into BF2 (bonded to the surface's O) and F (bonded to the surface's Ti). Within the adsorbate 1 B–F bond opened.", "energy_from_the_same_zero_eV": {"r²SCAN+rVV10": -1.54, "rev-vdW-DF2": -1.28, "RPBE-D3": -1.11, "HSE06-D3": -1.47, "ωB97M-V": -1.6}}, "log10_of_the_desorption_rate_per_s": {"about": "Only an estimate, which takes the binding energy for the barrier. Its prefactor of 1e16 per second is assumed, and could be off by two or three powers of ten. Each 0.1 eV of error in the energy is about another, and r²SCAN+rVV10 mostly binds too strongly, so the true rate is probably higher, and may lie outside the range. A reaction may come first.", "150 °C": {"r²SCAN+rVV10": 2, "range_over_the_functionals": [2, 11]}, "300 °C": {"r²SCAN+rVV10": 6, "range_over_the_functionals": [6, 12]}}, "in_r²SCAN+rVV10": {"geometry": {"about": "A bond here is a distance within 0.4 Å of the sum of two covalent radii, or 0.3 Å with H.", "binding": "2 of its F are each bonded to 1 Ti of the surface; its B is bonded to 1 O of the surface.", "bonds_to_the_surface": {"adsorbate F (which had bonds to 1 B) to surface Ti (which had bonds to 5 O)": {"ang": [2.13, 2.13], "bond_index_ICOBI": [0.24, 0.24]}, "adsorbate B (which had bonds to 3 F) to surface O (which had bonds to 3 Ti)": {"ang": [1.51], "bond_index_ICOBI": [0.75]}}, "height_of_its_lowest_B_over_the_outermost_O_ang": 0.69, "its_most_changed_bonds_free_and_adsorbed_ang": {"B–F": [[1.311, 1.447], [1.311, 1.447], [1.311, 1.324]]}, "angles_free_and_adsorbed_deg": {"at its bonded B": [[120.0, 120.0, 120.0], [108.3, 111.7, 111.7]]}, "largest_move_in_the_slab_but_for_H_ang": {"O": 0.34}, "shortest_distance_to_its_periodic_images_ang": 9.07}, "parts_of_the_energy_eV": {"straining_the_slab": 0.82, "straining_the_adsorbate": 1.92, "joining_the_two_in_those_shapes": -3.89}, "rVV10's_term_within_the_whole_eV": -0.3, "bader_charges_e": {"net_on_the_adsorbate's_atoms": 0.02, "at_its_closest_bonds_before_and_after": {"adsorbate F (which had bonds to 1 B)": [-0.84, -0.82], "surface Ti (which had bonds to 5 O)": [2.33, 2.35], "adsorbate B (which had bonds to 3 F)": [2.51, 2.5], "surface O (which had bonds to 3 Ti)": [-1.21, -1.44]}}, "dipole_of_the_free_adsorbate_debye": 0.0, "shift_of_the_vacuum_level_on_adsorption_eV": 0.44, "vibrations": {"about": "Harmonic and unscaled. The slab is fixed but for atoms bonded to the adsorbate (unless 6.5 or more times as heavy as their partner), so some modes are partly the slab's. The zero-point change is with all of it fixed. The adsorbed list has only modes with over 12% of their kinetic energy on the adsorbate. Modes against the surface are rough, and those under 100 cm⁻¹ aren't listed.", "free_per_cm": [1465, 1461, 886, 684, 477, 476], "adsorbed_per_cm": [1310, 922, 852, 748, 626, 566, 534, 442, 416, 379, 268, 262, 205, 153, 131, 126], "change_of_zero_point_energy_on_adsorption_eV": 0.04}, "other_relaxed_structures": [{"binding": "2 of its F are each bonded to 1 Ti of the surface.", "closest_bonds": ["adsorbate F (which had bonds to 1 B) to surface Ti (which had bonds to 5 O), 2.49 Å", "adsorbate F (which had bonds to 1 B) to surface Ti (which had bonds to 5 O), 2.49 Å"], "energy_from_the_same_zero_eV": -0.65}], "structure": {"about": "In Å, from the slab's nearest atom, with z along the outward normal.", "cell_ang": [[10.972, 0.0, 0.0], [3.312, 10.46, 0.0], [0.0, 0.0, 27.0]], "adsorbate": ["B 0.26 -0.36 1.44", "F 1.71 -0.35 1.50", "F -0.18 -1.73 1.50", "F -0.27 0.37 2.41"], "nearest_atoms_of_the_slab": ["O 0.00 0.00 0.00", "Ti 2.03 -0.15 -0.59", "Ti -0.47 -1.98 -0.59", "O 1.45 -1.98 -0.60", "O -0.04 2.57 0.75", "O -2.44 0.81 0.75", "O 3.87 -0.20 -0.42", "O -0.97 -3.75 -0.42", "O 2.39 1.75 -0.37", "O -2.40 -1.75 -0.37", "Ti -1.24 1.69 -0.30", "O 3.78 -2.68 0.74", "O 1.41 -4.41 0.74", "Ti 2.63 -3.60 -0.33"]}}, "orbital_levels_from_the_vacuum_eV": {"about": "A thin slab's edges differ from a thick crystal's, and may be those of either face. An empty level within 1.2 eV of the vacuum is left out.", "r²SCAN+rVV10": {"clean_slab_over_the_whole_zone": {"highest_filled": -7.53, "lowest_empty": -5.3}, "free_adsorbate": {"highest_filled": -10.54}, "clean_slab_on_the_mesh": {"highest_filled": -7.59, "lowest_empty": -5.22}, "with_the_adsorbate_on_the_mesh": {"highest_filled": -8.04, "lowest_empty": -5.64, "shares_of_those_on_the_adsorbate": [0.0, 0.0]}}, "HSE06": {"clean_slab_over_the_whole_zone": {"highest_filled": -8.26, "lowest_empty": -4.88}, "free_adsorbate": {"highest_filled": -11.84}, "clean_slab_on_the_mesh": {"highest_filled": -8.33, "lowest_empty": -4.82}, "with_the_adsorbate_on_the_mesh": {"highest_filled": -8.79, "lowest_empty": -5.26, "shares_of_those_on_the_adsorbate": [0.0, 0.0]}}}, "runs_below": "They are those on the slab with its adsorbate, and any that ran out of memory. The references' had like inputs, and are left out with their warnings. The first steps were stopped after six on purpose, which the DFT code can call a failure.", "run_times": ["relaxations with a learned potential, and not DFT (130 atoms): 29 s on one shared H100.", "search for poses with the learned potential PET-MAD-S 1.6.0 and D3 (130 atoms): 802 s on 16 vCPUs (Intel Xeon).", "r²SCAN+rVV10 first steps from several poses in the DFT code, 2 runs (130 atoms): 374 to 718 s each on 8 vCPUs (AMD EPYC).", "r²SCAN+rVV10 relaxation, 2 runs (130 atoms): 325 to 386 s each on 8 vCPUs (AMD EPYC, Intel Xeon).", "r²SCAN+rVV10 forces at displaced structures, for vibrations, in the DFT code (130 atoms): 4,564 s on 8 vCPUs (Intel Xeon).", "r²SCAN+rVV10 single point, 3 runs (130 atoms): 270 to 572 s each on 16 vCPUs (Intel Xeon).", "rev-vdW-DF2 and RPBE single points, 2 runs (130 atoms): 113 to 142 s each on 8 vCPUs (AMD EPYC, Intel Xeon).", "run in the DFT code that needed more memory, 4 runs: 823 to 3,752 s each on 8 vCPUs (AMD EPYC, Intel Xeon).", "HSE06 single point, 2 runs (130 atoms): 1,102 to 2,018 s each on 16 vCPUs (Intel Xeon).", "ωB97M-V single point, 2 runs (130 atoms): 2,995 to 3,028 s each on 16 vCPUs (AMD EPYC)."]}